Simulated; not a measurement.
{"formula": "Zn3BeO4", "space_group": "Pmn2_1", "property": "lattice thermal conductivity", "of": {"temperature_K": 300}, "method": {"name": "the phonons' Boltzmann equation with three-phonon, four-phonon and isotope scattering, and wave-like tunnelling between branches, on forces from r²SCAN", "program": "The DFT code, phono3py 4.13 and FourPhonon 1.3, with our own scripts for the force constants", "known_error": "In our test of r²SCAN near 300 K on 44 crystals that are bonded in three dimensions, it lay typically 13% above single crystals' measured values and 50% above polycrystals', and one in ten was off by a factor of 2."}, "notes": ["Zn and Be are ordered here on sites with like surroundings, over which a real sample may mix them at random. The conductivity is the ordered model's. Scattering by disorder is left out, so the disordered alloy's may be several times lower, above all where it mixes unlike masses.", "The conductivity is a mean over directions, for the perfect lattice as it is at 0 K, whether or not that survives to this temperature.", "The force constants were fitted to the forces in 86 randomly displaced supercells, with Born charges found by perturbation theory with r²SCAN.", "The strongest bonds set the cubic forces' share, which says little of a loosely held atom.", "The carriers' medians are weighted by the heat that each mode carries, and that of the free path needn't be the product of the other two. These medians follow whichever modes still carry the heat, so more scattering can raise them.", "Branches are counted from the lowest at each wavevector.", "The phonons' mesh has 441 wavevectors, and a listed mode's share of the heat is that of all its equivalent wavevectors together. The modes nearest Γ also stand for the longer waves that the mesh misses, so their shares, and those of the lowest frequencies, depend on the mesh.", "Tunnelling between branches is in the conductivity, and is left out of the shares of the heat and of the medians.", "The grains' walls are taken to scatter every phonon. The values by axis within one grain have the bulk crystal's tunnelling.", "An element's sites are numbered in the order in which the structure lists them.", "Wavevectors q are in the reciprocal axes of the conventional cell.", "The remaining notes are on the crystal's structure and ground state.", "The gap of an oxide of Zn, Cd, In or tetravalent Sn in r²SCAN is often half the real one."], "caution": "The crystal's structure or ground state is in some doubt; see the notes after the results.", "structure": {"cell": {"a": 6.163, "b": 5.35, "c": 5.011}, "sites": [["Zn", "2a", 0, 0.1536, 0], ["Zn", "4b", 0.2476, 0.3283, 0.4979], ["Be", "2a", 0, 0.8273, 0.4966], ["O", "2a", 0, 0.1199, 0.6066], ["O", "2a", 0, 0.8229, 0.1689], ["O", "4b", 0.2231, 0.6817, 0.6047]], "relaxed_in": "r²SCAN", "starting_structure": "a calculated one from the Alexandria database"}, "values": {"conductivity_W_per_m_K": 19, "conductivity_by_axis_W_per_m_K": {"a": 19, "b": 17, "c": 22}, "isotopically_pure_conductivity_W_per_m_K": 20, "conductivity_in_100_nm_grains_W_per_m_K": 8.8, "conductivity_by_axis_within_one_100_nm_grain_W_per_m_K": {"a": 8.6, "b": 7.5, "c": 10}, "frequency_below_which_heat_is_carried_in_100_nm_grains_cm-1": {"50%": 91, "90%": 169}, "percent_of_heat_by_the_lowest_three_branches_in_100_nm_grains": 59, "lattice_thermal_diffusivity_mm2_per_s": 6.5, "isochoric_heat_capacity_MJ_per_m3_K": 2.94, "heat_carriers": {"median_free_path_nm": 130, "median_speed_km_per_s": 3.1, "median_lifetime_ps": 35, "percent_of_heat_capacity_that_carries_half_the_heat": 0.55}, "frequency_below_which_heat_is_carried_cm-1": {"50%": 69, "90%": 143}, "percent_of_heat_by_frequency_cm-1": {"0 to 40": 21, "40 to 60": 24, "60 to 80": 20, "80 to 100": 11, "100 to 120": 8, "120 to 140": 4, "140 to 160": 5, "160 to 180": 2, "over 180": 4}, "percent_of_heat_by_branch": {"1": 26, "2": 28, "3": 24, "4": 3, "5": 3, "6": 2, "7 to 48": 15}, "modes_that_carry_the_most_heat": [{"branch": 3, "at": "q = (1/7, 0, 1/9)", "equivalent_wavevectors": 4, "frequency_cm-1": 70, "speed_km_per_s": 6.3, "lifetime_ps": 48, "percent_of_heat": 3.4}, {"branch": 3, "at": "q = (1/7, 0, 0)", "equivalent_wavevectors": 2, "frequency_cm-1": 51, "speed_km_per_s": 6.4, "lifetime_ps": 79, "percent_of_heat": 3.4}, {"branch": 3, "at": "q = (0, 1/7, 1/9)", "equivalent_wavevectors": 4, "frequency_cm-1": 75, "speed_km_per_s": 6.3, "lifetime_ps": 42, "percent_of_heat": 3.2}, {"branch": 3, "at": "q = (0, 1/7, 0)", "equivalent_wavevectors": 2, "frequency_cm-1": 60, "speed_km_per_s": 6.5, "lifetime_ps": 56, "percent_of_heat": 3.0}, {"branch": 3, "at": "q = (1/7, 1/7, 1/9)", "equivalent_wavevectors": 8, "frequency_cm-1": 90, "speed_km_per_s": 5.7, "lifetime_ps": 26, "percent_of_heat": 3.0}, {"branch": 3, "at": "q = (0, 0, 1/9)", "equivalent_wavevectors": 2, "frequency_cm-1": 55, "speed_km_per_s": 7.3, "lifetime_ps": 57, "percent_of_heat": 2.9}, {"branch": 3, "at": "q = (1/7, 1/7, 0)", "equivalent_wavevectors": 4, "frequency_cm-1": 76, "speed_km_per_s": 5.9, "lifetime_ps": 36, "percent_of_heat": 2.5}, {"branch": 2, "at": "q = (1/7, 0, 0)", "equivalent_wavevectors": 2, "frequency_cm-1": 26, "speed_km_per_s": 3.3, "lifetime_ps": 220, "percent_of_heat": 2.5}], "heat_capacity_weighted_anharmonic_linewidth_percent_of_frequency": 0.93, "cubic_forces_at_classical_thermal_displacements_percent_of_harmonic": 19, "four_phonon_percent_of_heat_carrying_phonons_scattering": 6, "tunnelling_percent_of_conductivity": 1}, "ground_state": {"method": "r²SCAN", "program": "dft", "energy_above_hull_meV_per_atom": 23, "magnetic_order": "none"}, "notes_on_the_results": {"notes": ["The conductivity would be 6% higher without four-phonon scattering, and unchanged in the relaxation-time approximation.", "Our own correction for the longest sound waves, which phono3py's mesh samples poorly, gives 17% of the conductivity.", "By the fitted force constants, the lowest optical mode at Γ is 98 cm⁻¹, moving the atoms mostly along a, with 87% of its kinetic energy on Zn (87% on Zn2) and 13% on O; and the lowest mode of the waves that double the cell, at q = (0, 1/2, 0), is 70 cm⁻¹, moving the atoms mostly along a, with 78% of its kinetic energy on Zn (52% on Zn2 and 26% on Zn1) and 19% on O.", "A separate calculation of its harmonic spectrum, by frozen waves, found no imaginary mode at its own wavevectors.", "The remaining notes are on the crystal's structure and ground state.", "Learned potentials relaxed some other structures of this formula and put them higher, and DFT didn't calculate them, so one may still be lower."]}, "run_times": {"this_property": ["Drawing of randomly displaced supercells: 2 s on 4 vCPUs (AMD EPYC).", "r²SCAN single point, 56 runs: from 7 s (64 atoms, 2×2×2 k-mesh) to 21 s (80 atoms, 12 k-points) on 16 vCPUs, summing to 11 min.", "r²SCAN single point, 34 runs: from 12 s (64 atoms, 4 k-points) to 23 s (64 atoms, 6 k-points) on 4 vCPUs (AMD EPYC), summing to 10 min.", "r²SCAN DFPT permittivity and Born charges with their ground state (16 atoms, 96 k-points, further k-points of its own for the field's response): 24 s on 16 vCPUs (AMD EPYC).", "phono3py and FourPhonon, phonon Boltzmann transport with three-phonon scattering and randomly sampled four-phonon processes, after a fit of force constants to given forces (16 atoms, 441 three-phonon q-points): 3.8 min on 16 vCPUs (Intel Xeon).", "Together these used 4.8 vCPU-hours."]}}